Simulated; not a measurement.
{"formula": "Sr2SnO(PO4)2", "space_group": "C2/c", "property": "spin–orbit splittings at the band edges", "method": {"name": "r²SCAN with spin–orbit coupling", "program": "dft", "known_error": "In our tests on 11 semiconductors with no atom heavier than tellurium, r²SCAN's split-off energies were typically 5% under the measured ones (in Carrier and Wei, arXiv:cond-mat/0403409), while its gaps are usually too narrow, and its spin splittings have had only one test against measurement (Sakano et al., arXiv:1205.3005)."}, "notes": ["The bands, and so the gap, were made self-consistent with spin–orbit coupling, with no atom moved.", "The crystal has an inversion, which with time reversal keeps every level twofold, so no band's spins are split.", "Coordinates of k are in the reciprocal axes of the conventional cell.", "The remaining notes are on the crystal's structure and ground state.", "The gap in r²SCAN is typically 20 to 30% too narrow, by our tests."], "values": {"r²SCAN_gap_without_the_coupling_eV": 4.42, "r²SCAN_gap_with_the_coupling_eV": 4.43, "valence_top_at": "zone-boundary point k = (0, 1, 0)", "conduction_bottom_at": "Γ", "valence_spin_splitting_meV": 0, "valence_spin_splitting_coefficient_α_eV_Å": 0, "conduction_spin_splitting_meV": 0, "conduction_spin_splitting_coefficient_α_eV_Å": 0}, "structure": {"cell": {"a": 7.436, "b": 16.054, "c": 6.966, "beta": 121.38}, "sites": [["Sr", "4e", 0, 0.1251, 0.25], ["Sr", "4e", 0, 0.5398, 0.25], ["Sn", "4c", 0.25, 0.25, 0], ["P", "4e", 0, 0.337, 0.25], ["P", "4e", 0, 0.926, 0.25], ["O", "4e", 0, 0.6973, 0.25], ["O", "8f", 0.1091, 0.1324, 0.9617], ["O", "8f", 0.1113, 0.3923, 0.4586], ["O", "8f", 0.1574, 0.2765, 0.2347], ["O", "8f", 0.1688, 0.0212, 0.7497]], "relaxed_in": "r²SCAN", "starting_structure": "a guess, made by putting other elements into another crystal's structure, and relaxing or resizing it with learned potentials"}, "ground_state": {"method": "r²SCAN", "program": "dft", "energy_above_hull_meV_per_atom": 0, "magnetic_order": "none"}, "notes_on_the_results": {"notes": ["Without the coupling, neither edge is a threefold level that lies clear of the other bands, so no split-off energy is given."]}, "run_times": {"this_property": ["r²SCAN+SOC single point with band energies (28 atoms, 36 k-points, with a search for the band edges over many further k-points): 30 s on 16 vCPUs (AMD EPYC)."]}}